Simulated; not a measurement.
{"formula": "Fr2NpF6", "space_group": "P-3m1", "property": "band gap", "method": {"name": "HSE06, without phonons or spin–orbit coupling", "program": "dft", "known_error": "We have no test on such magnets, and in our tests on four magnetic dioxides of actinides HSE06 missed the measured gap by 0.3 eV on average."}, "notes": ["Whether the gap is direct is judged in the zone of the magnetic cell, which is twice as large as the crystal's primitive cell and folds its bands.", "Spin–orbit coupling, which is left out, splits the 5f bands of neptunium, and may change this gap markedly.", "HSE06 with spin–orbit coupling isn't set up here for magnets.", "The remaining notes are on the crystal's structure and ground state.", "Nearly all the compounds of Fr from which the hull is built are copies of like elements' compounds, so a missing competing phase is likelier than usual.", "A partly filled 5f shell has several states in r²SCAN, and a calculation can end in one that is up to 0.1 eV per atom above the lowest, with another gap and another ranking of the magnetic orders.", "The ground state's moments on neptunium are the spins alone, without the orbital moments that spin–orbit coupling brings. The real moments on neptunium, and their order, may be quite different, or they may vanish.", "r²SCAN puts the filled 5f levels of neptunium too high and the empty ones too low, so the real gap may be much wider than r²SCAN's, as it was by 1.5 to 2 eV in our tests of three dioxides. Spin–orbit coupling, which is left out, splits the 5f bands of neptunium, and may change the band gap markedly.", "r²SCAN can choose the wrong magnetic order, or give one to a crystal that really has none."], "caution": "Some of these results are doubtful; see the notes after them.", "structure": {"cell": {"a": 6.721, "c": 5.055}, "sites": [["Fr", "2d", "1/3", "2/3", 0.2996], ["Np", "1a", 0, 0, 0], ["F", "6i", 0.1573, 0.8427, 0.7691]], "relaxed_in": "r²SCAN", "starting_structure": "a guess, made by putting other elements into another crystal's structure, with its cell estimated from like compounds, by learned potentials and a fit to DFT's volumes"}, "values": {"band_gap_eV": 4.15, "gap_type": "direct", "least_direct_gap_eV": 4.15, "band_gap_with_spin_orbit_eV": null}, "ground_state": {"method": "r²SCAN", "program": "dft", "energy_above_hull_meV_per_atom": 0, "band_gap_eV": 1.98, "magnetic_order": "antiferromagnetic", "kind_of_order_is_decided_in_this_method": false}, "notes_on_the_results": {"notes": ["HSE06's state is the lower of two that were found with the d or f orbitals filled differently, by 7 meV per atom.", "The remaining notes are on the crystal's structure and ground state.", "The magnetic order is undecided, since the states that were compared may fill their orbitals differently."]}, "run_times": {"this_property": ["HSE06 single point with band energies, 2 runs (18 atoms, 16 k-points, bands at 6 k-points, spin-polarised): 5.2 to 9.7 min each on 32 vCPUs (Intel Xeon).", "PBEsol+U single point, 3 runs (18 atoms, 8 k-points, spin-polarised): 17 s to 1.7 min each on 4 vCPUs (Intel Xeon), summing to 2.3 min.", "PBEsol+U search for the lowest filling of the orbitals (18 atoms, 8 k-points, spin-polarised, light settings): 4.4 min on 4 vCPUs (Intel Xeon).", "Together these used 8.4 vCPU-hours."]}}